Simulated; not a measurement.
{"series": "Exchange of NMe2 in Si(NMe2)3Z with HF, in the gas", "what_changes": "the ligand Z, which stays", "about": "These values are gathered from the members' own records, and the series may have further members that aren't given here. A pair of members is compared in the methods that have both. The methods disagree on it if two put it in opposite orders, each by more than any stated margin, and it's otherwise too close to tell if one is within that margin. Signs are counted likewise. A percentage is null where the mean size is within the margin. Agreement between methods doesn't show that they're right.", "quantities": [{"quantity": "the reaction's enthalpy at 298 K, in kJ/mol", "methods_and_checks": ["Single points, in Gaussian bases, on PBE0-D3(BJ) structures, with shared vibrational and spin–orbit terms. CCSD(T) is in a triple-zeta basis, with MP2's correction to quadruple zeta. A member may never have been made. The check that follows covers only the members that are marked as within it. On 30 measured exchange enthalpies (nearly all the mean, per ligand, of replacing all of a centre's halides, methyls or hydrides with HF or water), ωB97M-V is off by a mean of 5 kJ/mol (11%), and passes the marks that were set beforehand."], "members": [{"member": "SiH(NMe2)3 (Z = H)", "ωB97M-V": -88.8, "PBE0-D3(BJ)": -84.0, "r²SCAN-D4": -94.1, "ωB97M(2)": -88.3, "CCSD(T)": -88.1}, {"member": "SiMe(NMe2)3 (Z = Me)", "ωB97M-V": -92.8, "PBE0-D3(BJ)": -88.8, "r²SCAN-D4": -99.5, "ωB97M(2)": -92.5, "CCSD(T)": -91.7}, {"member": "Si(NMe2)4 (Z = NMe2, dimethylamido)", "ωB97M-V": -90.3, "PBE0-D3(BJ)": -86.7, "r²SCAN-D4": -97.4, "ωB97M(2)": -89.6, "CCSD(T)": -89.3}], "agreement": {"margin": 4.0, "all methods": {"on_each_member's_sign": {"agree": 3, "disagree": 0}, "on_each_pair's_order": {"agree": 0, "disagree": 0, "too_close_to_tell": 3}}, "PBE0-D3(BJ) against ωB97M-V": {"on_each_member's_sign": {"agree": 3, "disagree": 0}, "on_each_pair's_order": {"agree": 0, "disagree": 0, "too_close_to_tell": 3}, "mean_difference": 4.13, "mean_absolute_difference_as_percent_of_the_mean_size": 4.6, "mean_absolute_difference_in_changes_between_members_as_percent_of_their_mean_size": null}, "r²SCAN-D4 against ωB97M-V": {"on_each_member's_sign": {"agree": 3, "disagree": 0}, "on_each_pair's_order": {"agree": 0, "disagree": 0, "too_close_to_tell": 3}, "mean_difference": -6.37, "mean_absolute_difference_as_percent_of_the_mean_size": 7.0, "mean_absolute_difference_in_changes_between_members_as_percent_of_their_mean_size": null}, "ωB97M(2) against ωB97M-V": {"on_each_member's_sign": {"agree": 3, "disagree": 0}, "on_each_pair's_order": {"agree": 0, "disagree": 0, "too_close_to_tell": 3}, "mean_difference": 0.5, "mean_absolute_difference_as_percent_of_the_mean_size": 0.6, "mean_absolute_difference_in_changes_between_members_as_percent_of_their_mean_size": null}, "CCSD(T) against ωB97M-V": {"on_each_member's_sign": {"agree": 3, "disagree": 0}, "on_each_pair's_order": {"agree": 0, "disagree": 0, "too_close_to_tell": 3}, "mean_difference": 0.933, "mean_absolute_difference_as_percent_of_the_mean_size": 1.0, "mean_absolute_difference_in_changes_between_members_as_percent_of_their_mean_size": null}}}, {"quantity": "the saddle point's enthalpy over the separate reactants at 298 K, in kJ/mol", "methods_and_checks": ["Single points, in Gaussian bases, on PBE0-D3(BJ) structures, with shared vibrational and spin–orbit terms. CCSD(T) is in a triple-zeta basis, with MP2's correction to quadruple zeta. A member may never have been made. The check that follows covers only the members that are marked as within it. A check on 9 measured activation energies (of β-hydride elimination from alkyls of B, Al and Ga, and of the decay of SiH4, Si2H6 and GeH4) missed its marks, as only 5 gave a saddle in PBE0. With ωB97M-V added for such saddles, 9 of the same cases give one, and ωB97M-V is off by a mean of 10 kJ/mol (6.3%), and most on Si2H6, whose saddle lies under its products. Its changes between like molecules are 83% off, and too few are clear for a verdict. Any complex of the two reactants isn't calculated here. Where a Lewis acid meets a base such as NH3 or H2O, the barrier from their complex can be higher by 100 kJ/mol or more."], "members": [{"member": "SiH(NMe2)3 (Z = H)", "ωB97M-V": 2.8, "PBE0-D3(BJ)": 2.0, "r²SCAN-D4": -6.4, "ωB97M(2)": 4.0, "CCSD(T)": 9.6}, {"member": "SiMe(NMe2)3 (Z = Me)", "ωB97M-V": 16.2, "PBE0-D3(BJ)": 19.0, "r²SCAN-D4": 9.5, "ωB97M(2)": 18.4, "CCSD(T)": 24.4}, {"member": "Si(NMe2)4 (Z = NMe2, dimethylamido)", "ωB97M-V": 29.3, "PBE0-D3(BJ)": 33.3, "r²SCAN-D4": 22.3, "ωB97M(2)": 30.5, "CCSD(T)": 35.8}], "agreement": {"margin": 4.0, "all methods": {"on_each_member's_sign": {"agree": 2, "disagree": 1}, "on_each_pair's_order": {"agree": 3, "disagree": 0}}, "PBE0-D3(BJ) against ωB97M-V": {"on_each_member's_sign": {"agree": 2, "disagree": 0, "too_close_to_tell": 1}, "on_each_pair's_order": {"agree": 3, "disagree": 0}, "mean_difference": 2.0, "mean_absolute_difference_as_percent_of_the_mean_size": 15.7, "mean_absolute_difference_in_changes_between_members_as_percent_of_their_mean_size": 18.1}, "r²SCAN-D4 against ωB97M-V": {"on_each_member's_sign": {"agree": 2, "disagree": 0, "too_close_to_tell": 1}, "on_each_pair's_order": {"agree": 3, "disagree": 0}, "mean_difference": -7.63, "mean_absolute_difference_as_percent_of_the_mean_size": 47.4, "mean_absolute_difference_in_changes_between_members_as_percent_of_their_mean_size": 9.4}, "ωB97M(2) against ωB97M-V": {"on_each_member's_sign": {"agree": 2, "disagree": 0, "too_close_to_tell": 1}, "on_each_pair's_order": {"agree": 3, "disagree": 0}, "mean_difference": 1.53, "mean_absolute_difference_as_percent_of_the_mean_size": 9.5, "mean_absolute_difference_in_changes_between_members_as_percent_of_their_mean_size": 3.8}, "CCSD(T) against ωB97M-V": {"on_each_member's_sign": {"agree": 2, "disagree": 0, "too_close_to_tell": 1}, "on_each_pair's_order": {"agree": 3, "disagree": 0}, "mean_difference": 7.17, "mean_absolute_difference_as_percent_of_the_mean_size": 44.5, "mean_absolute_difference_in_changes_between_members_as_percent_of_their_mean_size": 6.4}}}]}